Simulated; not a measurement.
{"formula": "SrMg2Sb2", "space_group": "P-3m1", "property": "point defect", "of": {"defect": "Li on Sr's site"}, "method": {"name": "DD-RSH-CAM supercell at one k-point, with the atoms held where r²SCAN+rVV10 left them after a search in PBEsol, and corrected for its size", "program": "VASP 6.6.1, with our DFT code for the band gap and the permittivities, and pydefect 0.10.1 for the correction", "known_error": "Four deep acceptors' levels were 0.4 to 1.2 eV deeper than measured."}, "notes": ["Charges from +1 to −1 were calculated, in a supercell of 50 atoms whose images lie 11.3 Å apart. There, at one mean-value k-point, away from Γ, VASP relaxed eight defect structures with PBEsol, and then, with r²SCAN+rVV10, the best at each charge that the defect held. A relaxation stops, often at its first step in the second functional, once it is predicted to gain under 4 meV more in the first or 8 meV in the second, and that gain is counted. One that runs out of steps may have up to 50 meV left. The size correction (after Kumagai and Oba) uses a static permittivity of 13.2 to 14.6 by axis.", "Only the nearest neighbours are listed, so longer bonds may be left out.", "A shallow level's depth isn't the hybrid's own, since the model takes its mass and permittivity from the study in r²SCAN.", "The remaining notes are on the crystal's structure and ground state.", "The gap in r²SCAN+rVV10 is typically 20 to 30% too narrow, by our tests.", "With spin–orbit coupling a gap in r²SCAN+rVV10 is usually too narrow, so it needn't be nearer the real one than the gap without."], "caution": "Some of these results are doubtful; see the notes after them.", "values": {"host_band_gap_eV": 1.61, "stable_charges": [0, -1], "transition_levels": [{"charges": "0/-1", "above_valence_band_eV": 0.04, "below_conduction_band_eV": 1.58, "kind": "shallow acceptor"}]}, "structure": {"cell": {"a": 4.708, "c": 7.821}, "sites": [["Sr", "1a", 0, 0, 0], ["Mg", "2d", "1/3", "2/3", 0.3723], ["Sb", "2d", "1/3", "2/3", 0.7429]], "relaxed_in": "r²SCAN+rVV10", "starting_structure": "a measured one from the Crystallography Open Database"}, "ground_state": {"method": "r²SCAN+rVV10", "program": "our DFT code", "energy_above_hull_meV_per_atom": 0, "magnetic_order": "none"}, "notes_on_the_results": {"notes": ["VASP then ran DD-RSH-CAM on two of the defect's structures and on the perfect cell, with the atoms held. Those are the states that were stable in r²SCAN or might become so, and the hybrid hasn't tested any other charge. The valence-band top is the perfect cell's highest level, moved by r²SCAN's step from its k-point to the true top, and the gap of 1.6 eV is DD-RSH-CAM's by our DFT code. These values leave out spin–orbit coupling, which narrows the ground state's gap by 0.21 eV. DD-RSH-CAM's share of exact exchange falls from 100% at short range to 12% at long range, which is the inverse of the crystal's electronic permittivity, and is half way between at 0.4 Å.", "As the Fermi level rises through the gap, the defect's charge goes from 0 to −1. (0/−1) is shallow: no deeper state of its hole was found, and a hydrogen-like model with a calculated band mass of 0.47 free-electron masses binds it by roughly 0.035 eV. No positive state was found to be stable in the gap.", "Counting from the valence-band top, the study from r²SCAN+rVV10's energies, in HSE06's gap of 1.5 eV, has (0/−1) shallow, about 0.035 eV from the valence-band top by a hydrogen-like model.", "At a charge of −1, it has 6 Sb at 3.31 to 3.36 Å and 6 Mg at 3.92 to 3.96 Å, where Sr had 6 Sb at 3.38 Å and 6 Mg at 3.98 Å.", "In DD-RSH-CAM some of the charge is in a band at a charge of 0, so that state is left out.", "These further numbers aren't settled. A state at a charge of 0 isn't counted, since some of the charge is in a band. If it is counted, then by DD-RSH-CAM's own states, at 0 and −1, (0/−1) lies 0.18 eV above the valence-band top. The energy of so spread a hole depends on the cell. At its one k-point, the perfect crystal's highest filled level lies 0.16 eV below the valence-band top, and the hole gains up to 0.19 eV by exchange with itself."]}, "run_times": {"this_property": ["Our DFT code, r²SCAN DFPT permittivity and Born charges with their ground state (5 atoms, 144 k-points, further k-points of its own for the field's response): 35 s on 4 vCPUs (AMD EPYC 9R45).", "Our DFT code, RPA@r²SCAN dielectric matrix at one q-point with its ground state (5 atoms, 4 k-points, 626 empty bands, 150 eV screening cutoff): 13 s on 16 vCPUs (AMD EPYC).", "Our DFT code, DD-RSH-CAM single point (5 atoms, 144 k-points): 15 s on 16 vCPUs (AMD EPYC).", "Our DFT code, DD-RSH-CAM's screened stand-in single point with band energies (5 atoms, 144 k-points, bands at 1 k-point): 23 s on 16 vCPUs (AMD EPYC).", "Our DFT code, r²SCAN single point, 2 runs (5 atoms): 5 s (75 k-points) and 7 s (288 k-points) on 4 vCPUs (AMD EPYC).", "Our DFT code, r²SCAN single point with band energies, 2 runs (5 atoms, 75 k-points): 6 s (bands at 22 k-points) and 9 s (bands at 68 k-points) on 4 vCPUs (AMD EPYC).", "Our DFT code, HSE06 single point with band energies (5 atoms, 144 k-points, bands at 1 k-point): 16 s on 16 vCPUs (AMD EPYC).", "Our DFT code, r²SCAN single point with band energies (5 atoms, 144 k-points, bands at 4 k-points): 3 s on 4 vCPUs (AMD EPYC).", "Our DFT code, r²SCAN DFPT Γ-point phonons, permittivity and Born charges with their ground state (5 atoms, 144 k-points, 405-point k-mesh for the density and further k-points of its own for the field's response): 48 s on 16 vCPUs (Intel Xeon).", "pydefect, finite-size charge corrections, 8 runs: 2 to 3 s each on 4 vCPUs (AMD EPYC), summing to 18 s.", "Its runs, timed or not, include those on the perfect crystal, and the semilocal search for the defect's structures."]}}